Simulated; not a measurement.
{"formula": "Rb2LiCmI6", "space_group": "Fm-3m", "property": "band gap", "method": {"name": "HSE06, without phonons or spin–orbit coupling, but for the values that name the coupling", "program": "dft", "known_error": "We have no test on such magnets, and in our tests on four magnetic dioxides of actinides HSE06 missed the measured gap by 0.3 eV on average."}, "notes": ["Whether the gap is direct is judged in the zone of the magnetic cell, which is twice as large as the crystal's primitive cell and folds its bands.", "That is with the moments along c, and is only an estimate, since a magnet's band edges may be other states in the two methods.", "The remaining notes are on the crystal's structure and ground state.", "Nearly all the compounds of Cm from which the hull is built are copies of like elements' compounds, so a missing competing phase is likelier than usual.", "r²SCAN+rVV10 can choose the wrong magnetic order, or give one to a crystal that really has none."], "caution": "The crystal's structure or ground state is in some doubt; see the notes after the results.", "values": {"band_gap_eV": 4.02, "gap_type": "direct", "least_direct_gap_eV": 4.02, "band_gap_with_spin_orbit_eV": 3.66}, "structure": {"cell": {"a": 11.891}, "sites": [["Rb", "8c", 0.25, 0.25, 0.25], ["Li", "4a", 0, 0, 0], ["Cm", "4b", 0.5, 0.5, 0.5], ["I", "24e", 0.2445, 0, 0]], "relaxed_in": "r²SCAN+rVV10", "starting_structure": "a guess, made by putting other elements into another crystal's structure, with its cell estimated from like compounds, by learned potentials and a fit to DFT's volumes"}, "ground_state": {"method": "r²SCAN+rVV10", "program": "dft", "energy_above_hull_meV_per_atom": 51, "band_gap_eV": 2.77, "band_gap_with_spin_orbit_eV": 2.41, "magnetic_order": "antiferromagnetic", "kind_of_order_is_decided_in_this_method": false}, "notes_on_the_results": {"notes": ["The gap with spin–orbit coupling is HSE06's, less the 0.36 eV that the coupling takes from the gap in r²SCAN+rVV10 on this structure.", "The remaining notes are on the crystal's structure and ground state.", "The magnetic order is undecided, since the lowest states are too close to rank with confidence. The spins lie 8.4 Å or more apart and hardly couple, so they would be paramagnetic at all but the lowest temperatures.", "The ground state's band edges weren't searched for again with spin–orbit coupling, so its gap with that may be too wide."]}, "run_times": {"this_property": ["HSE06 single point with band energies (20 atoms, 8 k-points, bands at 3 k-points, spin-polarised): 4.6 min on 32 vCPUs (Intel Xeon)."]}}